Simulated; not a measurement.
{"formula": "Y2HfNi9", "space_group": "R-3m", "property": "orbital make-up of the electronic states", "method": {"name": "r²SCAN, with Löwdin's projections of the states", "program": "our DFT code", "known_error": "In our tests on 61 crystals, our DFT code and VASP agreed within 0.05 eV on a centre and 1 point on a share nine times in ten, but another choice of orbitals often changes a share by 10 to 60% of itself, and typically moves a centre by 0.1 eV, or by 0.3 for an early metal's d and 0.7 for a metal's p."}, "notes": ["Our DFT code projects the states on free atoms' orbitals, made orthogonal by Löwdin's method, and our own script averages over energy, so counts and shares are approximate.", "A shell's centre is the mean energy of the middle 80% of its filled states, over all its element's atoms, and its marks are the means around their 10% and 90% points. Its count includes its share of the bonds, so a formally empty shell has one too.", "Energies are from the Fermi level, and states are counted down to −12 eV, or −17 for Y 4d and Hf 5d. A shell may have gaps between its marks, so its centre is a mean and needn't be a level. Weight in a distant band can pull a mark far out, and the centre too.", "Densities of states are of both spins, and are converged to about 5%, except beside narrow peaks and in dips. Those at the Fermi level are averaged over about 0.1 eV, so beside a steep edge they take in its tail.", "The rest of the states lies in shells that aren't named, such as most elements' outer s, or in no orbital, as between the atoms. Most metals' empty p shells aren't projected on, so their neighbours' counts and shares take in part of that weight.", "The d shell of Y is wide enough to take in part of the neighbours' states, so its weight in the filled states and at the Fermi level can be too high.", "These states are calculated without spin–orbit coupling, which would split Hf 5d."], "caution": "The crystal's structure or ground state is in some doubt; see the notes after the results.", "values": {"filled_shells": {"Y 4d": {"electrons_per_atom": 2.4, "centre_eV": -2.64, "lower_mark_eV": -4.7, "upper_mark_eV": -0.8}, "Hf 5d": {"electrons_per_atom": 3.0, "centre_eV": -2.77, "lower_mark_eV": -5.0, "upper_mark_eV": -0.5}, "Ni 3d": {"electrons_per_atom": 8.8, "centre_eV": -2.07, "lower_mark_eV": -3.6, "upper_mark_eV": -0.7}}, "states_at_the_fermi_level_per_eV_per_atom": 0.85, "mean_states_per_eV_per_atom_in_ranges_from_the_fermi_level": {"−1.5 to 0 eV": 1.72, "−0.3 to 0 eV": 0.8, "0 to 0.3 eV": 0.7, "0 to 1.5 eV": 0.68}, "shares_at_the_fermi_level_percent": {"Ni 3d": 74, "Y 4d": 7, "Hf 5d": 6, "the rest": 13}, "states_at_the_fermi_level_per_eV_per_atom_of_its_element": {"Y 4d": 0.36, "Hf 5d": 0.59, "Ni 3d": 0.84}}, "structure": {"cell": {"a": 4.845, "c": 24.175}, "sites": [["Y", "6c", 0, 0, 0.137], ["Hf", "3a", 0, 0, 0], ["Ni", "3b", 0, 0, 0.5], ["Ni", "6c", 0, 0, 0.3335], ["Ni", "18h", 0.1662, 0.8338, 0.2534]], "relaxed_in": "r²SCAN", "starting_structure": "a calculated one from the Alexandria database"}, "ground_state": {"method": "r²SCAN", "program": "our DFT code", "energy_above_hull_meV_per_atom": 74, "magnetic_order": "ferromagnetic", "kind_of_order_is_decided_in_this_method": false}, "notes_on_the_results": {"notes": ["Within 1.5 eV of the Fermi level the density of states, per eV and atom and averaged over about 0.1 eV, is highest (3.00) at −1.15 eV. Within 1.5 eV of the Fermi level it is lowest (0.47) at +0.30 eV.", "The remaining notes are on the crystal's structure and ground state.", "The magnetic order is undecided, since the lowest states are too close to rank with confidence. DFT often gives a metal weak moments that the real one lacks, so this one's may not be real."]}, "run_times": {"this_property": ["Our DFT code, r²SCAN single point with density of states (12 atoms, 9×9×9 k-mesh, 16×16×16 k-mesh for the density of states, spin-polarised): 2.4 min on 16 vCPUs (Intel Xeon)."]}}